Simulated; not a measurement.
{"formula": "Ta2Se3", "space_group": "P2_1/m", "property": "electric field gradients and quadrupole couplings", "method": {"name": "r²SCAN", "program": "dft", "known_error": "In our tests on 74 crystals, 83 quadrupole couplings of various elements lay typically 10% from the measured ones, and within 25% four times in five, though small ones can be far off."}, "notes": ["The gradients are for atoms at rest. Vzz is the tensor's principal value of largest size. A coupling is the size of eQVzz/h, for the isotope's tabulated quadrupole moment Q (Stone, IAEA, INDC(NDS)-0833, 2021). A site's number counts its element's sites in the structure's order.", "Spin–orbit coupling is left out, which can move the gradients at and beside Ta. In our tests it moved some heavy elements' by next to nothing, and Bi's in Bi₂Se₃ by over half.", "The remaining notes are on the crystal's structure and ground state.", "A real form can lie above another if it is made at high pressure or temperature. DFT can also misrank two forms, as r²SCAN puts rutile above anatase, and hcp Co above bcc."], "caution": "Some of these results are doubtful; see the notes after them.", "structure": {"cell": {"a": 6.608, "b": 3.426, "c": 9.281, "beta": 104.53}, "sites": [["Ta", "2e", 0.114, 0.25, 0.1331], ["Ta", "2e", 0.3245, 0.25, 0.5008], ["Se", "2e", 0.525, 0.25, 0.2953], ["Se", "2e", 0.7289, 0.25, 0.0125], ["Se", "2e", 0.9667, 0.25, 0.6579]], "relaxed_in": "r²SCAN", "starting_structure": "a calculated one from the Materials Project"}, "values": {"sites": {"Ta1": {"Vzz_1e21_V_per_m2": -10.6, "asymmetry": 0.84, "Vzz_axis": "at 19° to its shortest bond (to Se)", "isotope": "181Ta", "quadrupole_coupling_size_MHz": 813, "highest_NQR_line_MHz": 161}, "Ta2": {"Vzz_1e21_V_per_m2": 9.76, "asymmetry": 0.46, "Vzz_axis": "at 80° to its shortest bond (to Se)", "isotope": "181Ta", "quadrupole_coupling_size_MHz": 748, "highest_NQR_line_MHz": 157}, "Se1": {"Vzz_1e21_V_per_m2": 4.97, "asymmetry": 0.91}, "Se2": {"Vzz_1e21_V_per_m2": -4.86, "asymmetry": 0.3}, "Se3": {"Vzz_1e21_V_per_m2": 1.84, "asymmetry": 0.79}}}, "ground_state": {"method": "r²SCAN", "program": "dft", "energy_above_hull_meV_per_atom": 19, "magnetic_order": "none"}, "notes_on_the_results": {"notes": ["By Löwdin's projections, Ta1's d orbitals hold 4.03 electrons, and dxy + dx²−y² − (dxz + dyz)/2 − dz² is −0.21, with z along the axis of Vzz; Ta2's d orbitals hold 4.04 electrons, and dxy + dx²−y² − (dxz + dyz)/2 − dz² is −0.10, with z along the axis of Vzz. These counts move charge from anions to cations, so they compare only between sites with like neighbours, and to about 0.03 electron. A positive imbalance makes Vzz more positive, but uneven p orbitals, which aren't counted, often outweigh it.", "At Se1, Se2 and Se3, a coarser mesh of k-points may change the gradient by up to a quarter, or by 0.04 × 10²¹ V/m² where it is small.", "Where the asymmetry is near 1, Vzz's sign and axis say little.", "The remaining notes are on the crystal's structure and ground state.", "Another structure of this formula, one built by analogy with a form of Nb₂Te₃, in space group C2/m, lies 6 meV per atom below the crystal."]}, "run_times": {"this_property": ["r²SCAN single point with electric field gradients, 2 runs (10 atoms): 13 s (910 k-points) and 31 s (1,960 k-points) on 16 vCPUs (AMD EPYC).", "r²SCAN single point (10 atoms, 440 k-points): 10 s on 16 vCPUs (AMD EPYC).", "Together these used 14 vCPU-minutes."]}}